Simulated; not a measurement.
{"formula": "CaZrO3", "space_group": "Cmcm", "property": "refractive index and optical absorption", "method": {"name": "r²SCAN by independent particles, moved to HSE06's gap, without excitons, local fields, phonons or spin–orbit coupling", "program": "dft", "known_error": "In our tests on 54 crystals with direct gaps over 1.2 eV, it missed the refractive index measured below the gap by 3% on average, while Abbe numbers were about a quarter too high, and absorption near the edge was often only half the measured."}, "notes": ["The remaining notes are on the crystal's structure and ground state.", "The gap in r²SCAN is typically 20 to 30% too narrow, by our tests."], "values": {"refractive_index_at_long_wavelengths": 1.98, "electronic_permittivity": 3.94, "refractive_index_at_589_nm": 2.02, "refractive_index_at_589_nm_by_polarisation": {"along a": 2.02, "along b": 2.03, "along c": 2.01}, "birefringence_at_long_wavelengths": 0.019, "birefringence_at_589_nm": 0.022, "abbe_number": 37, "onset_of_direct_absorption_at_1_per_μm_eV": 5.57, "onset_above_band_gap_eV": 0.36, "onset_of_direct_absorption_at_10_per_μm_eV": 5.94, "direct_absorption_at_589_nm_per_μm": 0, "efficiency_of_an_ideal_solar_cell_0.5_μm_thick_by_direct_absorption_percent": 0.0}, "measured": ["Measured on CaZrO3 (orthorhombic perovskite, Pnma): refractive index 2.06 (at 589 nm, greatest principal value).", "Measured on CaZrO3 (orthorhombic perovskite, Pnma): refractive index 2.05 (at 589 nm, least principal value)."], "structure": {"cell": {"a": 8.02, "b": 8.078, "c": 8.085}, "sites": [["Ca", "4c", 0, 0.0106, 0.25], ["Ca", "4c", 0, 0.4812, 0.25], ["Zr", "8d", 0.25, 0.25, 0], ["O", "8e", 0.1838, 0, 0], ["O", "8f", 0, 0.3112, 0.5529], ["O", "8g", 0.1878, 0.2582, 0.25]], "relaxed_in": "r²SCAN", "starting_structure": "a guess, made by putting other elements into another crystal's structure, and relaxing or resizing it with learned potentials"}, "ground_state": {"method": "r²SCAN", "program": "dft", "energy_above_hull_meV_per_atom": 35, "magnetic_order": "none"}, "notes_on_the_results": {"notes": ["Every transition is moved up by 1.04 eV, which makes the least direct gap 5.21 eV, as in HSE06. That is also its band gap.", "The transition across r²SCAN's least direct gap, at Γ, is forbidden or nearly so: its Kane energy 2|p|²/m is under 0.01 eV. The first transition at that point whose mean Kane energy is 1 eV or more lies 0.32 eV higher.", "Direct absorption that is under 1 per μm, but can still matter in a thick piece, begins at the least direct gap of 5.21 eV.", "Some polarisation reaches 1 per μm at 5.55 eV, and at 5.64 eV all of them do, a spread of 0.09 eV. By axis, it is first reached at 5.55 eV along a, 5.64 eV along b and 5.60 eV along c.", "Up to 12 eV, the mean ε₂, smoothed by 0.1 eV, has peaks of 6.5 at 7.7 eV and 4.7 at 11.1 eV.", "The onsets share the error of HSE06's gap. In our tests on crystals other than halides to which it gave 4 to 6 eV, HSE06 missed 14 measured band gaps by 0.4 eV on average, nearly always too narrow, and 28 edges of absorption by as much, either way.", "The remaining notes are on the crystal's structure and ground state.", "The crystal lies 35 meV per atom above another structure of this formula, a measured one (COD 1532747) in space group Pnma."]}, "run_times": {"this_property": ["HSE06 single point (20 atoms, 32 k-points): 21 s on 16 vCPUs (AMD EPYC).", "r²SCAN single point with independent-particle optics, 2 runs (20 atoms, 72 k-points): 22 s (1 k-point for the optics, 74 empty bands) and 14 min (98 empty bands, k·p interpolation between the k-points) on 4 vCPUs (AMD EPYC).", "Together these used 63 vCPU-minutes."]}}